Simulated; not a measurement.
{"material": "amorphous Ge₁₃Se₅₁Te₃₆", "nominal_atomic_percent": {"Ge": 13.0, "Se": 51.0, "Te": 36.0}, "how_its_cells_were_made": "A learned potential (a NEP) cooled 6 melts of about 100 atoms (starting temperature 1200 K) at 0.7 K/ps, under 0.3 GPa, and another, PET-MAD, annealed them. VASP, in r²SCAN+rVV10 without spin, then relaxed each glass's atoms and volume at 0 K. The melts were cooled under a load, which was chosen to bring six trial glasses near their measured densities. So fast a quench leaves more disorder than a real glass has, and the composition may really crystallise or unmix.", "cell": "Number 6 of 6. One cell's values scatter about the glass's.", "atoms_in_the_cell": {"Ge": 13, "Se": 51, "Te": 36}, "structure": {"method": "A learned potential's quench, last relaxed in r²SCAN+rVV10 by our DFT code.", "cubic_cell_side_angstrom": 14.853, "positions_angstrom": {"Ge": [[13.02, 13.43, 4.04], [12.16, 12.56, 10.55], [11.04, 11.67, 13.85], [9.79, 9.85, 10.97], [3.29, 6.27, 13.24], [2.88, 1.11, 0.69], [9.14, 1.54, 14.82], [2.56, 9.06, 14.32], [8.67, 13.12, 1.1], [3.5, 12.36, 14.32], [9.62, 12.71, 4.78], [6.05, 14.84, 13.97], [14.56, 5.3, 12.71]], "Se": [[6.14, 7.84, 2.28], [11.93, 0.69, 4.46], [11.77, 11.84, 5.27], [10.03, 11.86, 9.75], [2.48, 6.95, 0.54], [4.87, 11.01, 6.88], [7.55, 4.65, 0.88], [0.5, 12.63, 8.66], [6.93, 10.48, 9.54], [4.12, 10.39, 0.63], [6.87, 4.38, 13.43], [7.51, 9.7, 11.68], [7.46, 2.36, 1.48], [5.33, 0.84, 10.36], [0.57, 10.39, 14.11], [14.27, 7.47, 11.82], [2.68, 9.36, 3.97], [5.29, 12.88, 12.85], [6.32, 0.92, 5.38], [6.54, 14.17, 1.37], [5.69, 6.31, 12.97], [3.17, 8.39, 12.12], [8.66, 11.76, 14.02], [10.47, 14.68, 0.95], [2.92, 0.31, 7.37], [9.62, 0.22, 4.46], [10.49, 9.04, 7.17], [8.24, 12.26, 6.61], [11.07, 8.95, 3.36], [1.98, 4.46, 12.45], [12.17, 13.43, 12.78], [0.24, 13.94, 5.06], [8.02, 0.73, 12.85], [13.17, 3.77, 11.44], [12.69, 14.53, 9.32], [9.69, 3.69, 5.26], [4.59, 5.65, 4.37], [14.72, 8.23, 2.36], [13.81, 5.12, 0.13], [7.7, 4.15, 10.11], [4.3, 1.59, 13.71], [7.2, 6.73, 6.89], [4.71, 4.91, 9.09], [11.99, 11.06, 1.1], [11.46, 9.66, 12.65], [8.57, 11.62, 2.93], [10.64, 3.37, 14.57], [0.75, 1.98, 0.04], [9.95, 4.35, 10.78], [2.85, 13.67, 1.34], [1.79, 11.85, 12.73]], "Te": [[12.61, 2.21, 13.38], [1.38, 5.92, 8.74], [10.8, 1.12, 10.27], [10.2, 6.09, 6.34], [5.15, 9.54, 4.65], [10.06, 6.38, 12.32], [12.96, 5.59, 6.16], [12.41, 3.3, 7.77], [1.52, 3.18, 9.27], [1.08, 4.65, 3.35], [4.19, 2.48, 2.44], [5.87, 2.63, 7.22], [1.6, 9.12, 7.92], [3.44, 14.15, 9.68], [7.37, 4.42, 4.45], [13.93, 1.35, 1.89], [13.15, 7.56, 0.47], [13.39, 3.72, 3.45], [4.34, 9.5, 8.84], [8.1, 9.61, 6.57], [8.9, 0.82, 8.26], [8.05, 7.1, 3.63], [2.25, 2.29, 4.39], [3.77, 4.29, 6.25], [14.79, 2.1, 7.25], [0.87, 11.7, 6.26], [4.22, 14.21, 5.44], [13.27, 8.4, 4.53], [10.46, 6.91, 1.96], [10.2, 7.63, 9.69], [14.06, 10.86, 10.0], [7.15, 14.04, 9.55], [6.76, 6.45, 9.35], [13.91, 12.58, 1.71], [1.71, 7.61, 5.59], [13.66, 6.59, 9.48]]}}, "density": {"method": "The volume that VASP's r²SCAN+rVV10 gave after the learned potential's quench.", "known_error": "It was about 4% under the measured density in 32 chalcogenide glasses and films.", "g_per_cm3": 4.85}, "thermal_conductivity": {"method": "Calculated by the harmonic theory of Allen and Feldman, in r²SCAN+rVV10 without spin, by our plane-wave PAW DFT code. That relaxed the cell's atoms again at its volume, to 0.003 eV/Å, and found its force constants by perturbation theory, at 300 eV and Γ. They were interpolated to 4×4×4 wavevectors. The long-ranged forces of the Born charges are left out in this cell, where the filled and empty levels at that k-point, which may be a defect's, lie within 0.5 eV, and the levels there are smeared by 0.05 eV. A mode's diffusivity sums its couplings to the others by the heat flux, and we gave that sum's delta function a Gaussian's standard deviation of 0.31 meV, which is four spacings of the lower half of the modes. The modes have Bose–Einstein statistics, and the structure is frozen at every temperature. Anharmonicity, the long free paths of sound waves, any electrons' heat and a film's interfaces are left out.", "known_error": "It usually reads low, and it failed its check on changes. For about 35 chalcogenide glasses and films at room temperature, it gave a median of about 0.75 of the measured value, and 0.6 to 1.15 for eight in ten. Most bulk selenides read about 0.7, as did Ge₂Sb₂Te₅, the best-measured film, while one laboratory's films and two Te-rich glasses mostly read high. It followed the changes among bulk Ge–Ga–Se glasses, but among like tellurides it did worse than assuming none. Other temperatures are unchecked, and many such glasses soften or crystallise below 600 K.", "at_300_k_w_per_m_k": 0.127, "along_x_y_and_z_at_300_k_w_per_m_k": [0.138, 0.131, 0.114], "by_temperature_w_per_m_k": {"100 K": 0.12, "150 K": 0.124, "200 K": 0.126, "250 K": 0.127, "300 K": 0.127, "400 K": 0.128, "500 K": 0.128, "600 K": 0.128}}, "run_times": ["r²SCAN+rVV10 relaxation, perturbation theory and Allen–Feldman sums in our DFT code (100 atoms): 2,838 s on 16 vCPUs (AMD EPYC)."]}